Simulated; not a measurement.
{"formula": "CaSO4", "space_group": "P6_222", "property": "phonon spectrum", "method": {"name": "harmonic phonons by finite displacements in r²SCAN", "program": "The DFT code for the forces and phonopy 4.13 for the interpolation, with our own scripts for the force constants and sums", "known_error": "In our tests of r²SCAN on insulators without moments, the highest optical frequency at Γ, without any longitudinal shift, was typically 1.3% from the measured one (91 crystals) and the entropy at 298 K 1.2% (62), with nine in ten within about 6 and 4%, but one soft polar mode was 30% too low."}, "notes": ["The force constants are from frozen waves at 4 distinct wavevectors, on a superlattice that is at least 12 Å across.", "The LO–TO splitting is from Born charges and ε∞ found by perturbation theory with r²SCAN.", "The optical frequencies at Γ are without the shift of the longitudinal modes.", "The sums over the modes are given whether or not the crystal survives to each temperature, and leave out anharmonicity and thermal expansion.", "An instability between the calculated wavevectors could be missed, as could a weak one to a uniform strain.", "The Debye temperature is that of a Debye spectrum with the same mean frequency, and can lie far from the usual one, which rests on the sound waves.", "The dispersion's lines are in the reciprocal axes of the conventional cell, and run from Γ up to the wave that doubles the primitive cell. A point with * is interpolated, which is least sure for the lowest branches, and can make a real mode imaginary. At ζ = 0 the longitudinal modes have their shift for that direction.", "The remaining notes are on the crystal's structure and ground state.", "A real form can lie above another if it is made at high pressure or temperature. DFT can also misrank two forms, as r²SCAN puts rutile above anatase, and hcp Co above bcc.", "The gap in r²SCAN is typically 20 to 30% too narrow, by our tests."], "values": {"has_imaginary_modes": false, "highest_frequency_cm-1": 1231, "optical_frequencies_at_gamma_cm-1": [42, 114, 123, 123, 123, 130, 142, 142, 151, 151, 169, 169, 177, 177, 197, 208, 215, 215, 220, 226, 226, 256, 256, 276, 415, 415, 445, 480, 499, 499, 580, 580, 595, 609, 622, 622, 656, 666, 666, 1012, 1012, 1021, 1098, 1102, 1102, 1136, 1147, 1147, 1157, 1173, 1173], "highest_longitudinal_frequency_at_gamma_cm-1": 1231, "frequencies_at_zone_boundary_cm-1": {"M": [27, 75, 86, 109, 118, 119, 126, 126, 130, 148, 162, 165, 167, 173, 181, 192, 195, 199, 202, 208, 213, 213, 216, 246, 252, 259, 265, 416, 427, 434, 486, 493, 499, 581, 597, 603, 603, 609, 624, 660, 666, 668, 1012, 1015, 1018, 1101, 1111, 1125, 1145, 1151, 1152, 1165, 1183, 1196], "A": [71, 74, 74, 94, 94, 101, 140, 140, 146, 146, 165, 165, 166, 170, 170, 177, 177, 183, 204, 222, 222, 243, 248, 262, 262, 267, 267, 406, 435, 435, 483, 483, 493, 582, 595, 595, 609, 609, 617, 672, 673, 673, 1014, 1014, 1018, 1104, 1104, 1123, 1124, 1136, 1147, 1147, 1220, 1220], "L": [80, 87, 96, 99, 118, 130, 135, 139, 155, 156, 159, 163, 166, 179, 185, 190, 191, 193, 207, 214, 215, 215, 240, 245, 256, 274, 277, 417, 427, 432, 481, 485, 489, 589, 592, 594, 609, 609, 614, 669, 672, 674, 1014, 1015, 1016, 1107, 1108, 1111, 1124, 1126, 1142, 1157, 1213, 1226]}, "dispersion_cm-1": {"(ζ, 0, 0)": {"ζ = 0": [0, 0, 0, 42, 114, 123, 123, 124, 130, 142, 142, 151, 151, 169, 175, 177, 177, 197, 208, 215, 215, 220, 226, 228, 256, 276, 329, 415, 415, 445, 480, 499, 499, 580, 590, 595, 609, 622, 623, 656, 666, 666, 1012, 1012, 1021, 1098, 1102, 1136, 1137, 1147, 1157, 1173, 1173, 1204], "ζ = 1/4*": [27, 47, 72, 83, 106, 116, 125, 133, 139, 145, 149, 156, 158, 169, 175, 180, 182, 207, 208, 210, 215, 217, 219, 227, 254, 266, 308, 415, 420, 441, 483, 496, 499, 580, 593, 597, 607, 618, 623, 658, 666, 668, 1012, 1013, 1020, 1101, 1104, 1131, 1141, 1149, 1153, 1170, 1179, 1200], "ζ = 1/2": [27, 75, 86, 109, 118, 119, 126, 126, 130, 148, 162, 165, 167, 173, 181, 192, 195, 199, 202, 208, 213, 213, 216, 246, 252, 259, 265, 416, 427, 434, 486, 493, 499, 581, 597, 603, 603, 609, 624, 660, 666, 668, 1012, 1015, 1018, 1101, 1111, 1125, 1145, 1151, 1152, 1165, 1183, 1196]}, "(ζ, ζ, 0)": {"ζ = 0": [0, 0, 0, 42, 114, 123, 123, 124, 130, 142, 142, 151, 151, 169, 175, 177, 177, 197, 208, 215, 215, 220, 226, 228, 256, 276, 329, 415, 415, 445, 480, 499, 499, 580, 590, 595, 609, 622, 623, 656, 666, 666, 1012, 1012, 1021, 1098, 1102, 1136, 1137, 1147, 1157, 1173, 1173, 1204], "ζ = 1/3*": [78, 78, 97, 97, 112, 116, 116, 127, 148, 154, 154, 164, 173, 182, 182, 182, 192, 192, 212, 212, 212, 219, 227, 227, 250, 260, 260, 418, 429, 429, 489, 489, 500, 582, 597, 597, 609, 609, 623, 664, 664, 667, 1012, 1016, 1016, 1104, 1117, 1117, 1147, 1147, 1156, 1179, 1179, 1184], "ζ = 1/2": [27, 75, 86, 109, 118, 119, 126, 126, 130, 148, 162, 165, 167, 173, 181, 192, 195, 199, 202, 208, 213, 213, 216, 246, 252, 259, 265, 416, 427, 434, 486, 493, 499, 581, 597, 603, 603, 609, 624, 660, 666, 668, 1012, 1015, 1018, 1101, 1111, 1125, 1145, 1151, 1152, 1165, 1183, 1196]}, "(0, 0, ζ)": {"ζ = 0": [0, 0, 0, 42, 114, 123, 123, 123, 130, 142, 142, 151, 151, 169, 169, 177, 177, 197, 215, 215, 220, 226, 226, 256, 256, 276, 329, 415, 415, 445, 480, 499, 499, 580, 580, 595, 609, 622, 622, 666, 666, 673, 1012, 1012, 1021, 1098, 1102, 1102, 1147, 1147, 1157, 1173, 1173, 1231], "ζ = 1/4*": [44, 46, 62, 99, 99, 112, 114, 123, 142, 150, 153, 154, 154, 162, 176, 182, 187, 198, 205, 215, 221, 223, 234, 252, 260, 273, 311, 408, 425, 442, 480, 491, 496, 580, 585, 598, 606, 618, 620, 669, 669, 674, 1011, 1016, 1018, 1100, 1103, 1109, 1139, 1146, 1147, 1153, 1201, 1229], "ζ = 1/2": [71, 74, 74, 94, 94, 101, 140, 140, 146, 146, 165, 165, 166, 170, 170, 177, 177, 183, 204, 222, 222, 243, 248, 262, 262, 267, 267, 406, 435, 435, 483, 483, 493, 582, 595, 595, 609, 609, 617, 672, 673, 673, 1014, 1014, 1018, 1104, 1104, 1123, 1124, 1136, 1147, 1147, 1220, 1220]}}, "density_of_states": {"bin_width_cm-1": 100, "percent_of_modes": [7, 26, 17, 0, 11, 5, 11, 0, 0, 0, 6, 14, 3]}, "mean_frequency_cm-1": 488, "mean_frequency_by_element_cm-1": {"Ca": 205, "S": 693, "O": 508}, "debye_temperature_of_the_mean_frequency_K": 937, "widest_gap_cm-1": 337, "branch_groups": [{"branches": 27, "range_cm-1": [0, 329], "kinetic_energy_percent": {"O": 56, "Ca": 33, "S": 11}}, {"branches": 3, "range_cm-1": [406, 445], "kinetic_energy_percent": {"O": 99}}, {"branches": 3, "range_cm-1": [479, 500], "kinetic_energy_percent": {"O": 100}}, {"branches": 6, "range_cm-1": [579, 624], "kinetic_energy_percent": {"O": 78, "S": 22}}, {"branches": 3, "range_cm-1": [656, 674], "kinetic_energy_percent": {"O": 75, "S": 24}}, {"branches": 3, "range_cm-1": [1011, 1021], "kinetic_energy_percent": {"O": 100}}, {"branches": 9, "range_cm-1": [1098, 1231], "kinetic_energy_percent": {"O": 56, "S": 44}}], "zero_point_energy_meV_per_atom": 90.8, "vibrational_free_energy_meV_per_atom": {"50 K": 91, "100 K": 89, "200 K": 80, "298 K": 64, "600 K": -15, "1000 K": -171}, "vibrational_entropy_J_per_K_mol_atoms": {"50 K": 1.3, "100 K": 5.0, "200 K": 12.3, "298 K": 18.2, "600 K": 31.5, "1000 K": 43.0}, "isochoric_heat_capacity_J_per_K_mol_atoms": {"50 K": 3.0, "100 K": 7.9, "200 K": 13.2, "298 K": 16.4, "600 K": 21.4, "1000 K": 23.5}, "isochoric_specific_heat_at_298_K_J_per_g_K": 0.723, "mean_on_site_force_constant_N_per_m": {"Ca": 114, "S": 1271, "O": 370}, "rms_displacement_along_one_axis_at_298_K_Å": {"Ca": 0.092, "S": 0.087, "O": 0.115}, "rms_displacement_along_one_axis_at_0_K_Å": {"Ca": 0.049, "S": 0.043, "O": 0.064}, "rms_displacement_by_axis_at_298_K_Å": {"Ca": {"c": 0.087, "perpendicular to c": 0.095}, "S": {"c": 0.073, "perpendicular to c": 0.094}, "O": {"c": 0.102, "perpendicular to c": 0.121}}}, "measured": ["Measured: heat capacity 99.6 J/(mol K), or 16.6 J/(K·mol of atoms) (soluble β, 298.15 K).", "Measured: heat capacity 23.95 cal/(mol K) (soluble α, 298 K).", "Measured on CaSO4 (Cmcm): highest zone-centre phonon 1160 cm⁻¹ (Raman).", "Measured: standard entropy 25.9 cal/(mol K) (soluble β, 298 K).", "Measured: standard entropy 25.9 cal/(mol K) (soluble, β)."], "structure": {"cell": {"a": 6.987, "c": 6.28}, "sites": [["Ca", "3c", 0.5, 0, 0], ["S", "3d", 0.5, 0, 0.5], ["O", "12k", 0.1363, 0.4472, 0.3082]], "relaxed_in": "r²SCAN", "starting_structure": "a measured one from the Crystallography Open Database"}, "ground_state": {"method": "r²SCAN", "program": "dft", "energy_above_hull_meV_per_atom": 13, "magnetic_order": "none"}, "notes_on_the_results": {"notes": ["The zone's boundary is listed only where a wave doubles the cell. The softest mode there has 51% of its kinetic energy on O, 25% on S and 24% on Ca, and moves the atoms mostly perpendicular to c.", "The remaining notes are on the crystal's structure and ground state.", "The crystal lies 13 meV per atom above another structure of this formula, a measured one (COD 9017811) in space group Cmcm."]}, "run_times": {"this_property": ["r²SCAN single point, 11 runs (18 atoms, 48 k-points): 18 to 22 s each on 4 vCPUs (AMD EPYC), summing to 3.8 min.", "r²SCAN single point, 34 runs (36 atoms, 24 k-points): 11 to 27 s each on 16 vCPUs (AMD EPYC), summing to 9.2 min.", "r²SCAN DFPT permittivity and Born charges with their ground state (18 atoms, 4×4×4 k-mesh, further k-points of its own for the field's response): 10 s on 16 vCPUs (AMD EPYC).", "phonopy, phonon spectrum and thermal properties from given force constants (18 atoms): 3 s on 4 vCPUs (AMD EPYC).", "phonopy, phonon density of states from given force constants (18 atoms): 2 s on 4 vCPUs (AMD EPYC).", "phonopy, phonon dispersion from given force constants (18 atoms): 1 s on 4 vCPUs (AMD EPYC).", "Together these used 2.8 vCPU-hours."]}}